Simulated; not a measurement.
{"what": "The passage of one In atom through monolayer 1T-HfSe₂ with one Se vacancy in the upper face.", "series": ["Metals through monolayer 1T-HfSe₂ with one Se vacancy in the upper face (the metal changes)", "In through openings in monolayer 1T-HfSe₂ (the opening changes)", "In through sheets with one chalcogen vacancy in the upper face (the sheet changes)"], "method": "Plane-wave PAW DFT in our DFT code, with a smooth cutoff about 450 eV, Gaussian smearing of 0.01 eV, a dipole correction and a search for lower electronic states at each minimum and top. Structures, and every value that names no other method, are from r²SCAN+rVV10 on Γ alone, at its own lattice constant. The values of HSE06+rVV10, rev-vdW-DF2, RPBE are single points at those structures, and not their own minima or saddles. HSE06's rVV10 has our DFT code's own fitted damping. RPBE has no dispersion. Each value under energies includes the change that r²SCAN+rVV10 gave on a Γ-centred 3×3 k-mesh. The periodic cell is neutral, with one guest, and the sheet free-standing, with no substrate, metal film or field. Energies are static, with no zero-point or thermal terms, and with collinear spin and no spin–orbit coupling.", "search": "The learned potential PET-MAD-S 1.6 proposed the structures: it dropped the atom on up to ten spots of each face (or of one, where they're alike) and put it at 16 random places in the sheet, all within 2.8 Å of the defect's middle, and relaxed 15 ways through, of which 1 had its minima relaxed in DFT. The minima and tops given here were then relaxed in r²SCAN+rVV10, with every atom free and the cell fixed, the tops by a climbing elastic band. The atom was also dropped into the widest channel in r²SCAN+rVV10 itself. The path is the lowest over all those hops, which may be joined through copies by symmetry. Hops that looked far lower than the highest weren't climbed. No path was tried on which the atom stays behind in place of one of the sheet's, so a lower route may exist.", "lab_check": "The barriers are unchecked, as we found no measured one for a metal's passage through a known opening. Against related measurements, mostly on supported sheets or bulk crystals, r²SCAN+rVV10 missed two of our marks. Taking a top under the free atom's energy plus 0.3 eV as passable, it gave 4 of 5 reported outcomes (3 of them inferred with DFT's help), but not the only one that was blocked, Au at bilayer silica. For K on graphene it gave a binding 46% (0.46 eV) stronger, and a height just over 7% lower, than those on graphite, against marks of 25% and 7%. It met our marks on 6 bond lengths in graphene's holes (1.2% off on average; 4 are EXAFS fits of N-doped carbon powders) and on adatoms' sites and magnetism (5 of 6 right, but not Co's site).", "known_errors": "The search can miss a lower path or minimum. A second one, with other random starts and twice the effort, moved 5 of 58 random cases' barriers by over 0.1 eV: one down by 0.4 eV (53%), and four up by 8 to 14%. Another learned potential led DFT to a barrier over 0.1 eV lower in 2 of 27 (by 4 to 5%), and to such a deeper minimum in 1 of 28 (by 7% of its binding). Cells about twice as large moved 10 barriers by 0.05 eV on average (1.5% of their mean, but 45% of the smallest), and their binding energies by up to 7%, though the cases that depend most on the k-mesh weren't among them. In 4 cases VASP, on the same structures, differed by up to 0.02 eV in the barrier (at most 8%) and up to 0.13 eV in the binding energy (29% of that one).", "definitions": "A minimum counts if the guest has pulled none of the sheet's atoms from its place and lies within 3.6 Å of the defect's axis, or else only where no other was found. A landing is the lowest such one that an atom dropped from that side relaxed into, which can lie within the sheet, or at which the proposed paths stopped at over 2.1 Å from the middle on that side, if the way from there has the same top. A barrier is the path's top over that landing, so it leaves out the energy to get away again afterwards. The binding energy is the free atom's and the empty sheet's, less that of the deepest minimum that counts, which needn't lie on the path. A height is over the sheet's middle plane, as that lies about the atom. The solid metal is tetragonal In.", "empty_sheet": {"cell": "Hf16Se31", "unstrained_lattice_constant_A": 3.755, "faces_are_alike": false, "widest_straight_channel_radius_to_the_nuclei_A": 2.09, "cell_moment_muB": {"r²SCAN+rVV10": 0.0, "HSE06+rVV10": 0.0, "rev-vdW-DF2": 0.0, "RPBE": 0.0}, "highest_filled_and_lowest_empty_level_from_the_upper_vacuum_eV": {"r²SCAN+rVV10": [-4.99, -4.84], "HSE06+rVV10": [-5.04, -4.71]}, "about": "This is the lowest form that was found from starts near the plain cut. One whose atoms have hopped to other sites could be lower.", "largest_move_as_the_opening_relaxed_A": 0.43}, "free_atom_moment_muB": {"r²SCAN+rVV10": 1.0, "HSE06+rVV10": 1.0, "rev-vdW-DF2": 1.0, "RPBE": 1.0}, "outcome": "In r²SCAN+rVV10 the cell's moment is 3 μB at the upper landing and 1 at the top, so the barrier assumes that the spin changes freely on the way.", "energies": {"barrier_from_above_eV": {"r²SCAN+rVV10": 3.01, "HSE06+rVV10": 3.0, "rev-vdW-DF2": 2.8, "RPBE": 2.98}, "barrier_from_below_eV": {"r²SCAN+rVV10": 2.68, "HSE06+rVV10": 2.61, "rev-vdW-DF2": 2.67, "RPBE": 2.89}, "binding_energy_eV": {"r²SCAN+rVV10": 2.29, "HSE06+rVV10": 2.36, "rev-vdW-DF2": 2.15, "RPBE": 1.6}, "top_over_the_free_atom_eV": {"r²SCAN+rVV10": 0.72, "HSE06+rVV10": 0.64, "rev-vdW-DF2": 0.65, "RPBE": 1.38}, "deepest_minimum_over_the_solid_metal_eV": {"r²SCAN+rVV10": 0.36}, "top_over_the_solid_metal_eV": {"r²SCAN+rVV10": 3.36}, "deepest_minimum_over_an_adatom_on_the_perfect_sheet_eV": {"r²SCAN+rVV10": -0.12, "HSE06+rVV10": -0.17, "rev-vdW-DF2": 0.06, "RPBE": 0.1}, "top_over_an_adatom_on_the_perfect_sheet_eV": {"r²SCAN+rVV10": 2.89, "HSE06+rVV10": 2.83, "rev-vdW-DF2": 2.86, "RPBE": 3.08}}, "agreement": {"barrier_from_above": "The 4 functionals span 0.21 eV (7% of r²SCAN+rVV10's value), and agree on the sign.", "binding_energy": "The 4 functionals span 0.76 eV (33% of r²SCAN+rVV10's value), and agree on the sign.", "top_over_the_free_atom": "The 4 functionals span 0.74 eV (103% of r²SCAN+rVV10's value), and agree on the sign."}, "rates": {"about": "log₁₀ of the passages a second of an atom at the upper landing, by Arrhenius's law with an assumed, and not calculated, attempt frequency of 10¹³ per second. It leaves out getting away on the far side, and the atom's leaving by easier ways.", "at_100_C": {"r²SCAN+rVV10": -27.7, "HSE06+rVV10": -27.5, "rev-vdW-DF2": -24.8, "RPBE": -27.2, "spread_in_decades": 2.8}, "at_400_C": {"r²SCAN+rVV10": -9.5, "HSE06+rVV10": -9.5, "rev-vdW-DF2": -8.0, "RPBE": -9.3, "spread_in_decades": 1.6}}, "landing_from_above": {"height_A": 2.4, "nearest_neighbours_A": {"Se": [3.23, 3.25], "Hf": [3.36, 3.37]}, "guest_hirshfeld_moment_muB": 0.52, "guest_bader_charge_e": 0.26, "largest_move_of_a_sheet_atom_A": 0.2, "cell_moment_muB": {"r²SCAN+rVV10": 3.0, "HSE06+rVV10": 3.0, "rev-vdW-DF2": 3.0, "RPBE": 3.0}, "about_the_moments": "On the finer k-mesh r²SCAN+rVV10 gives the cell 1.0 μB, so these moments, and the splitting of any levels, come partly from the coarser one.", "highest_filled_and_lowest_empty_level_from_the_upper_vacuum_eV": {"r²SCAN+rVV10": [-4.85, -4.77], "HSE06+rVV10": [-4.89, -4.64]}}, "landing_from_below": {"height_A": -3.56, "nearest_neighbours_A": {"Se": [2.97, 2.99, 3.0]}, "guest_hirshfeld_moment_muB": 0.0, "guest_bader_charge_e": 0.68, "largest_move_of_a_sheet_atom_A": 0.09, "cell_moment_muB": {"r²SCAN+rVV10": 1.0, "HSE06+rVV10": 1.0, "rev-vdW-DF2": 1.0, "RPBE": 1.0}, "highest_filled_and_lowest_empty_level_from_the_upper_vacuum_eV": {"r²SCAN+rVV10": [-4.95, -4.87], "HSE06+rVV10": [-4.99, -4.74]}}, "top_of_the_path": {"height_A": -0.79, "nearest_neighbours_A": {"Se": [2.52, 2.69], "Hf": [2.72, 2.82, 3.22]}, "guest_hirshfeld_moment_muB": 0.01, "guest_bader_charge_e": 0.23, "sheet_bonds_opened": ["Hf–Se from 2.64 to 4.56 Å"], "largest_move_of_a_sheet_atom_A": 1.2, "cell_moment_muB": {"r²SCAN+rVV10": 1.0, "HSE06+rVV10": 1.0, "rev-vdW-DF2": 1.0, "RPBE": 1.0}, "about_the_moments": "On the finer k-mesh r²SCAN+rVV10 gives the cell 0.34 μB, so these moments, and the splitting of any levels, come partly from the coarser one.", "highest_filled_and_lowest_empty_level_from_the_upper_vacuum_eV": {"r²SCAN+rVV10": [-5.01, -4.88], "HSE06+rVV10": [-5.09, -4.77]}, "energy_of_bending_the_sheet_alone_eV": 2.96}, "path": {"about": "From above to below, in r²SCAN+rVV10, without the finer mesh. Energies count from the landing from above, and the images' include the smearing's entropy.", "steps": [{"minimum_eV": 0.0, "height_A": 2.4, "nearest_neighbours_A": {"Se": [3.23, 3.25], "Hf": [3.36, 3.37]}}, {"hop": "climbed", "top_eV": 2.94, "images_height_A": [2.4, 1.51, 0.46, -0.79, -1.78, -2.78, -3.59, -3.7, -3.56], "images_eV": [0.0, 0.69, 2.0, 2.94, 2.78, 2.54, 0.89, 0.31, 0.22], "images_cell_moment_muB": [3.0, 1.0, 1.0, 1.0, 1.0, 1.0, 1.0, 1.0, 1.0]}, {"minimum_eV": 0.22, "height_A": -3.56, "nearest_neighbours_A": {"Se": [2.97, 2.99, 3.0]}}], "crosses_this_far_from_the_axis_A": 0.6}, "structures": {"about": "Cartesian positions in Å, from r²SCAN+rVV10, of the guest and of 24 of the sheet's atoms about its way.", "cell": [[15.019, 0.0, 0.0], [-7.51, 13.007, 0.0], [0.0, 0.0, 17.0]], "empty": ["Hf -2.17 1.26 -0.26", "Se -1.81 -1.05 -1.49", "Se -1.87 3.17 1.50", "Se -3.93 2.27 -1.70", "Hf 1.92 -5.48 0.06", "Hf 0.00 -2.51 -0.26", "Se 1.81 -3.20 1.50", "Se 0.00 -4.53 -1.70", "Hf 2.18 1.26 -0.26", "Se 3.68 0.04 1.50", "Se 1.81 -1.05 -1.49", "Hf 0.00 4.35 0.00", "Se 1.87 3.17 1.50", "Se 0.00 2.10 -1.49", "Hf 3.77 -2.18 0.00", "Se 3.75 -4.35 -1.53", "Hf 5.71 1.07 0.06", "Se 5.64 -1.08 -1.53", "Hf 3.78 4.41 0.06", "Se 3.93 2.27 -1.70", "Se 1.89 5.42 -1.53", "Se -3.68 0.04 1.50", "Hf -3.77 -2.18 0.00", "Se -1.81 -3.20 1.50"], "landing_from_above": ["In 0.45 -0.25 2.23", "Hf -2.05 1.18 -0.24", "Se -1.88 -1.06 -1.63", "Se -1.81 3.13 1.52", "Se -3.89 2.25 -1.60", "Hf 1.90 -5.46 0.08", "Hf 0.00 -2.36 -0.35", "Se 1.79 -3.12 1.49", "Se 0.00 -4.52 -1.65", "Hf 2.05 1.18 -0.36", "Se 3.59 0.01 1.49", "Se 1.89 -1.09 -1.67", "Hf 0.00 4.36 -0.04", "Se 1.82 3.10 1.47", "Se -0.02 2.16 -1.63", "Hf 3.78 -2.19 -0.07", "Se 3.73 -4.38 -1.55", "Hf 5.68 1.08 0.07", "Se 5.66 -1.05 -1.54", "Hf 3.77 4.38 0.09", "Se 3.92 2.26 -1.66", "Se 1.91 5.42 -1.54", "Se -3.62 0.01 1.53", "Hf -3.78 -2.18 -0.04", "Se -1.77 -3.13 1.47"], "landing_from_below": ["In 0.03 -0.01 -3.60", "Hf -2.20 1.26 -0.21", "Se -1.81 -1.05 -1.47", "Se -1.86 3.19 1.50", "Se -3.91 2.26 -1.69", "Hf 1.92 -5.49 0.06", "Hf -0.01 -2.54 -0.19", "Se 1.83 -3.20 1.50", "Se 0.00 -4.51 -1.69", "Hf 2.19 1.28 -0.19", "Se 3.69 0.02 1.51", "Se 1.80 -1.04 -1.46", "Hf 0.00 4.42 0.01", "Se 1.86 3.19 1.52", "Se 0.00 2.09 -1.47", "Hf 3.84 -2.22 0.02", "Se 3.75 -4.34 -1.55", "Hf 5.72 1.08 0.06", "Se 5.63 -1.07 -1.55", "Hf 3.80 4.42 0.05", "Se 3.91 2.25 -1.69", "Se 1.89 5.42 -1.55", "Se -3.69 0.02 1.51", "Hf -3.82 -2.21 0.01", "Se -1.84 -3.20 1.52"], "top_of_the_path": ["In 0.72 -0.16 -0.95", "Hf -2.07 1.27 -0.22", "Se -1.85 -1.05 -1.71", "Se -1.83 3.14 1.59", "Se -3.86 2.25 -1.62", "Hf 1.89 -5.57 -0.03", "Hf -0.13 -2.81 -0.50", "Se 1.76 -3.20 1.24", "Se -0.02 -4.90 -1.85", "Hf 2.13 1.73 0.41", "Se 3.57 -0.13 1.41", "Se 1.89 -1.90 -2.34", "Hf 0.02 4.53 0.19", "Se 1.91 3.65 1.97", "Se 0.08 2.41 -1.45", "Hf 3.68 -2.27 -0.35", "Se 3.79 -4.56 -1.64", "Hf 5.63 1.11 0.11", "Se 5.62 -0.98 -1.62", "Hf 3.85 4.59 0.21", "Se 3.76 2.33 -1.39", "Se 1.92 5.47 -1.40", "Se -3.60 0.02 1.48", "Hf -3.78 -2.18 -0.05", "Se -1.81 -3.19 1.43"]}, "run_times": ["relaxation with r²SCAN+rVV10 in our DFT code (3 atoms): 8 s on 8 vCPUs (AMD EPYC).", "starting structures, relaxed by the learned potential PET-MAD-S 1.6 (47 atoms): 27 s on 4 vCPUs (AMD EPYC).", "r²SCAN+rVV10 relaxations in our DFT code, with searches for lower electronic states, 24 runs (47 to 48 atoms): 92 to 878 s each on 16 vCPUs (AMD EPYC, AMD EPYC 9755).", "a search for resting places and paths, by the learned potential PET-MAD-S 1.6 (48 atoms): 265 s on 8 vCPUs (AMD EPYC).", "r²SCAN+rVV10 climbing elastic band in our DFT code, with a search for lower electronic states at its top (48 atoms): 3,039 s on 16 vCPUs (AMD EPYC).", "single points in our DFT code, with searches for lower electronic states, by r²SCAN+rVV10, rev-vdW-DF2, RPBE, 5 runs (1 to 48 atoms): 237 to 5,260 s each on 16 vCPUs (AMD EPYC, Intel Xeon).", "HSE06+rVV10 single point in our DFT code, started from r²SCAN+rVV10's, with searches for lower electronic states, 4 runs (1 to 48 atoms): 30 to 60 s each on one H100.", "single points in our DFT code, with searches for lower electronic states, by r²SCAN+rVV10 (47 atoms): 261 s on 16 vCPUs (AMD EPYC).", "HSE06+rVV10 single point in our DFT code, started from r²SCAN+rVV10's, with searches for lower electronic states (47 atoms): 49 s on one H200.", "r²SCAN+rVV10 relaxation of the solid metal in our DFT code (1 atoms): 17 s on 8 vCPUs (AMD EPYC)."]}